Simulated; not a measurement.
{"formula": "CaCo2Ge2", "space_group": "I4/mmm", "property": "orbital make-up of the electronic states", "method": {"name": "r²SCAN, with Löwdin's projections of the states", "program": "our DFT code", "known_error": "In our tests on 61 crystals, our DFT code and VASP agreed within 0.05 eV on a centre and 1 point on a share nine times in ten, but another choice of orbitals often changes a share by 10 to 60% of itself, and typically moves a centre by 0.1 eV, or by 0.3 for an early metal's d and 0.7 for a metal's p."}, "notes": ["Our DFT code projects the states on free atoms' orbitals, made orthogonal by Löwdin's method, and our own script averages over energy, so counts and shares are approximate.", "A shell's centre is the mean energy of the middle 80% of its filled states, over all its element's atoms, and its marks are the means around their 10% and 90% points. Its count includes its share of the bonds, so a formally empty shell has one too.", "Energies are from the Fermi level, and states are counted down to −12 eV, or −17 for Ge 4s and Ge 4p. A shell may have gaps between its marks, so its centre is a mean and needn't be a level. Weight in a distant band can pull a mark far out, and the centre too.", "Densities of states are of both spins, and are converged to about 5%, except beside narrow peaks and in dips. Those at the Fermi level are averaged over about 0.1 eV, so beside a steep edge they take in its tail.", "The rest of the states lies in shells that aren't named, such as most elements' outer s, or in no orbital, as between the atoms. Most metals' empty p shells aren't projected on, so their neighbours' counts and shares take in part of that weight.", "The empty d shell of Ca is projected on for the shares, and not for the counts.", "The d shell of Ca is wide enough to take in part of the neighbours' states, so its weight at the Fermi level can be too high."], "caution": "The crystal's structure or ground state is in some doubt; see the notes after the results.", "structure": {"cell": {"a": 3.946, "c": 10.278}, "sites": [["Ca", "2a", 0, 0, 0], ["Co", "4d", 0, 0.5, 0.25], ["Ge", "4e", 0, 0, 0.368]], "relaxed_in": "r²SCAN", "starting_structure": "a calculated one from the Materials Project"}, "values": {"filled_shells": {"Co 3d": {"electrons_per_atom": 8.0, "centre_eV": -1.87, "lower_mark_eV": -3.5, "upper_mark_eV": -0.8}, "Ge 4s": {"electrons_per_atom": 1.5, "centre_eV": -9.2, "lower_mark_eV": -10.7, "upper_mark_eV": -4.9}, "Ge 4p": {"electrons_per_atom": 3.3, "centre_eV": -3.4, "lower_mark_eV": -5.7, "upper_mark_eV": -1.4}}, "states_at_the_fermi_level_per_eV_per_atom": 0.35, "mean_states_per_eV_per_atom_in_ranges_from_the_fermi_level": {"−1.5 to 0 eV": 1.03, "−0.3 to 0 eV": 0.33, "0 to 0.3 eV": 0.46, "0 to 1.5 eV": 0.58}, "shares_at_the_fermi_level_percent": {"Co 3d": 57, "Ge 4p": 21, "Ca 3d": 11, "Ge 4s": 3, "the rest": 8}, "states_at_the_fermi_level_per_eV_per_atom_of_its_element": {"Ca 3d": 0.2, "Co 3d": 0.49, "Ge 4s": 0.028, "Ge 4p": 0.18}}, "ground_state": {"method": "r²SCAN", "program": "our DFT code", "energy_above_hull_meV_per_atom": 0, "magnetic_order": "antiferromagnetic", "kind_of_order_is_decided_in_this_method": false}, "notes_on_the_results": {"notes": ["Within 1.5 eV of the Fermi level the density of states, per eV and atom and averaged over about 0.1 eV, is highest (1.88) at −1.00 eV. Within 1.5 eV of the Fermi level it is lowest (0.32) at the upper end of that range.", "The remaining notes are on the crystal's structure and ground state.", "The magnetic order is undecided, since the lowest states are too close to rank with confidence. DFT often gives a metal weak moments that the real one lacks, so this one's may not be real."]}, "run_times": {"this_property": ["Our DFT code, r²SCAN single point with density of states, 2 runs (10 atoms, 324 k-points, 2,023-point k-mesh for the density of states, spin-polarised): 34 to 35 s each on 16 vCPUs (AMD EPYC).", "Of these, the runs added for the analysis of the shells used 9.1 vCPU-minutes.", "Of these, the runs added for the analysis of the Fermi level used 9.3 vCPU-minutes."]}}